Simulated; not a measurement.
{"formula": "Rb2PtI4Cl2", "space_group": "C2/m", "property": "effective masses", "method": {"name": "r²SCAN+rVV10 without spin–orbit coupling or phonons, as the bare bands' conductivity masses, averaged over each edge's carriers at 300 K", "program": "The DFT code and BoltzTraP2 26.3.1"}, "notes": ["A carrier's mass is the harmonic mean over directions.", "The distance to the next band is the least at one k-point, among the states within 0.1 eV of the edge.", "Spin–orbit coupling on its heavy atoms can change the masses markedly.", "Coordinates of k are in the reciprocal axes of the conventional cell."], "caution": "Some of these results are doubtful; see the notes after them.", "values": {"electron_mass_mₑ": 0.54, "electron_masses_by_direction_mₑ": {"along b": 0.38, "along c": 0.46, "normal to the bc plane": 1.3}, "electron_density_of_states_mass_mₑ": 0.93, "effective_density_of_conduction_states_at_300_K_per_cm3": 2.2e+19, "conduction_bottom_at": "zone-boundary point k = (0.5, 0.5, −0.5)", "distance_to_the_next_conduction_band_eV": 0.96, "hole_mass_mₑ": 0.82, "hole_masses_by_direction_mₑ": {"along b": 0.52, "along c": 0.62, "normal to the bc plane": 10}, "hole_density_of_states_mass_mₑ": 1.3, "effective_density_of_valence_states_at_300_K_per_cm3": 3.9e+19, "valence_top_at": "Γ", "distance_to_the_next_valence_band_eV": 0.33}, "structure": {"cell": {"a": 12.962, "b": 7.754, "c": 7.928, "beta": 128.07}, "sites": [["Rb", "4i", 0.2481, 0, 0.7875], ["Pt", "2a", 0, 0, 0], ["I", "8j", 0.0266, 0.2435, 0.2656], ["Cl", "4i", 0.2278, 0, 0.1881]], "relaxed_in": "r²SCAN+rVV10", "starting_structure": "a calculated one from the Alexandria database"}, "ground_state": {"method": "r²SCAN+rVV10", "program": "dft", "energy_above_hull_meV_per_atom": 17, "magnetic_order": "none"}, "notes_on_the_results": {"notes": ["The gap of these bands, 0.68 eV, is well under HSE06's with spin–orbit coupling, 1.25, so their edges may be other states than the real ones, or have other shapes.", "The remaining notes are on the crystal's structure and ground state.", "In our tests on compounds of Rh, Ir, Pd, Pt or Au with oxygen or a halogen, so narrow a gap in r²SCAN+rVV10 was typically 45 to 65% narrower than HSE06's, which may itself be too wide."], "on_the_method": {"known_error": "These bands' gap is far from HSE06's, which our tests don't cover, and a light band's mass can then be off by a factor of two or more."}}, "run_times": {"this_property": ["r²SCAN+rVV10 single point with band energies, 6 runs (9 atoms, 4×4×4 k-mesh): from 15 s (bands at 149 k-points) to 24 s (bands at 320 k-points) on 16 vCPUs (Intel Xeon), summing to 1.9 min.", "BoltzTraP2, band interpolation and Boltzmann transport (9 atoms, 3 bands, 723 irreducible k-points): 22 s on 4 vCPUs (Intel Xeon).", "Together these used 32 vCPU-minutes."]}}